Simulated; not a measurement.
{"formula": "CoPd8Zn2", "space_group": "C2/m", "property": "Bader charges", "method": {"name": "r²SCAN, with Bader's analysis of the density", "program": "our DFT code", "known_error": "In our tests on over 100 crystals, our DFT code's and VASP's mean charges of an element differed by 0.01 e in the median, and by about 0.3 e at most, in perchlorates, where our DFT code's match a calculation with all the electrons."}, "notes": ["Sites are numbered by element in the order of the structure's list, and are given only where an element's atoms differ by 0.05 e or more.", "A Bader charge is not an oxidation state: in a salt it's usually smaller, and in an alloy it also counts how the atoms share the space.", "Our own script averages the atoms' charges, and gives any maximum of the density on a bond between two like atoms of a non-metal or metalloid to those atoms.", "Electrons between the atoms, as in an electride, count as an atom's unless the density has a maximum there.", "The remaining notes are on the crystal's structure and ground state.", "r²SCAN puts the magnetic metals Cr, Fe and Co too low in energy beside many of their compounds, so one that has been made can seem unstable, most of all where that element is among its competing phases.", "r²SCAN can give a metal moments that are too large, or that the real one lacks, and can choose the wrong order."], "structure": {"cell": {"a": 13.638, "b": 3.988, "c": 6.079, "beta": 106.69}, "sites": [["Co", "2a", 0, 0, 0], ["Pd", "4i", 0.098, 0, 0.457], ["Pd", "4i", 0.1774, 0, 0.9205], ["Pd", "4i", 0.3549, 0, 0.8006], ["Pd", "4i", 0.4571, 0, 0.2672], ["Zn", "4i", 0.2776, 0, 0.3521]], "relaxed_in": "r²SCAN", "starting_structure": "a calculated one from the Alexandria database"}, "values": {"mean_charges_e": {"Co": 0.58, "Pd": -0.21, "Zn": 0.54}, "charges_of_unlike_sites_e": {"Pd1": -0.21, "Pd2": -0.21, "Pd3": -0.24, "Pd4": -0.16}, "mean_basin_volumes_Å3": {"Co": 11.3, "Pd": 15.6, "Zn": 11.0}}, "ground_state": {"method": "r²SCAN", "program": "our DFT code", "energy_above_hull_meV_per_atom": 32, "magnetic_order": "ferromagnetic"}, "run_times": {"this_property": ["Our DFT code, r²SCAN single point with Bader charges (11 atoms, 640 k-points, spin-polarised): 97 s on 16 vCPUs (AMD EPYC)."]}}